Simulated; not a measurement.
{"material": "amorphous Si₀.₉Mg₀.₁O₁.₉ on 4H-SiC", "family": "amorphous insulators on GaN and silicon carbide", "design": {"channel": "4H-SiC", "host": "Si", "guest": "Mg", "share": 0.1, "nitrogen": 0}, "what": "one cell of amorphous Si₀.₉Mg₀.₁O₁.₉", "formula": "Mg4O76Si36", "method": "Quenched from the melt with the learned potential PET-MAD, which also gave the vibrations, and relaxed with its cell in r²SCAN (our DFT code). The gap with vibrations is from one snapshot, so its difference from the gap at rest is noisy. A gap is at Γ. It passes over one filled level for every 20 anions, and up to as many empty ones that are spread over fewer than ten atoms. The optical permittivity is from r²SCAN in VASP.", "check_against_measurements": {"summary": "Barriers for holes were compared with 18 photoemission values from three groups, mostly of simple oxides on GaN. A change of insulator within one group's values was 0.63 eV off, against 1.03 eV for predicting no change, but among the metal oxides alone it was hardly better than predicting no change. Barriers for electrons failed the same check (1.6 eV off, no better than no change), and oxynitrides, the interface's own dipole and the other properties are unchecked.", "properties": {"barrier for holes": {"bar": "missed, with an error in a change of 0.63 eV, where 0.5 was allowed and predicting no change gives 1.03", "least_change_taken_as_resolved": "0.65 eV"}}, "failed": {"barrier for electrons": "an error in a change of 1.63 eV, against a bar of 0.50 and 1.60 for predicting no change"}}, "known_limit": "Against 12 measured cases on GaN and SiC, ten of this method's conduction edges were within about 0.8 eV, as often high as low. MgO's was about 3 eV too low, and that of an oxide of Al and Ti 1.5 eV too high. So a change in the barrier for electrons between insulators was no better than predicting none.", "caveats": ["By our own rule, a cell is partly crystallised if its cations' strongest Bragg peak is over half a perfect crystal's. Glassy ones have 0.15 to 0.4 of it, and some lie between.", "The hybrid's gaps of these glasses can miss those of real films by about 2 eV either way. Silica's is 9.9 eV against a measured 8.9 (Afanas'ev and Stesmans, 2000), and MgO's barriers on GaN are 2.3 eV for holes and 0.1 for electrons, against a measured 1.2 and 2.8 (Supardan and colleagues, 2019)."], "quench_ps": 13.8, "partly_crystallised": false, "density_g_cm3": 2.314, "optical_permittivity_zz": 2.203, "gap_ev": {"r2scan": 5.206, "hse06": 6.31, "dielectric_dependent_pbe0": 9.175, "dielectric_dependent_pbe0_with_vibrations": 9.197}, "cations": {"Mg": {"anions_around": 4.0, "median_bond_angstrom": 1.978}, "Si": {"anions_around": 4.0, "median_bond_angstrom": 1.619}}, "largest_force_left_ev_angstrom": 0.023, "structure_from_learned_potential": {"lattice_angstrom": [[11.887, 0.0, 0.0], [0.0, 11.887, 0.0], [0.0, 0.0, 11.887]], "sites_fractional": [["O", 0.2818, 0.8115, 0.3799], ["O", 0.1293, 0.6716, 0.6848], ["O", 0.5775, 0.4642, 0.5732], ["O", 0.4854, 0.0692, 0.5783], ["Si", 0.4429, 0.7093, 0.8515], ["Si", 0.8599, 0.0449, 0.1049], ["Si", 0.8349, 0.3855, 0.3818], ["Si", 0.1528, 0.5383, 0.1955], ["O", 0.6819, 0.3321, 0.074], ["O", 0.0676, 0.5424, 0.5152], ["O", 0.2552, 0.1344, 0.8886], ["Si", 0.5651, 0.9236, 0.8626], ["O", 0.7957, 0.8605, 0.6653], ["O", 0.0591, 0.4654, 0.7234], ["Si", 0.0832, 0.3307, 0.7395], ["Si", 0.1749, 0.0226, 0.8819], ["Si", 0.7854, 0.6039, 0.7086], ["O", 0.0659, 0.5651, 0.0927], ["O", 0.9068, 0.6101, 0.6471], ["Si", 0.476, 0.9495, 0.6379], ["O", 0.8376, 0.8379, 0.277], ["Si", 0.9789, 0.178, 0.2978], ["O", 0.5504, 0.7894, 0.8464], ["Si", 0.5371, 0.5069, 0.9204], ["O", 0.1305, 0.9023, 0.2278], ["O", 0.5681, 0.2559, 0.4955], ["Si", 0.3388, 0.1388, 0.3434], ["O", 0.9229, 0.2843, 0.3568], ["O", 0.8739, 0.3739, 0.0849], ["O", 0.0237, 0.1014, 0.3994], ["O", 0.1652, 0.9864, 0.0157], ["O", 0.0044, 0.6681, 0.8964], ["O", 0.8319, 0.7074, 0.0247], ["Si", 0.985, 0.1056, 0.7251], ["O", 0.4181, 0.2667, 0.6603], ["O", 0.9551, 0.7104, 0.426], ["O", 0.2271, 0.2833, 0.0524], ["O", 0.6908, 0.9612, 0.8324], ["O", 0.0553, 0.0747, 0.836], ["Si", 0.0909, 0.908, 0.0968], ["Si", 0.6248, 0.9022, 0.1038], ["Si", 0.0137, 0.9972, 0.486], ["O", 0.5503, 0.9253, 0.2107], ["Si", 0.3322, 0.594, 0.026], ["O", 0.9069, 0.5009, 0.3716], ["O", 0.4922, 0.5846, 0.8162], ["O", 0.7455, 0.3836, 0.2799], ["O", 0.7425, 0.7804, 0.4684], ["Si", 0.6996, 0.365, 0.7919], ["O", 0.1041, 0.7793, 0.0513], ["Si", 0.3893, 0.8051, 0.4668], ["Si", 0.8835, 0.7338, 0.9023], ["Si", 0.2293, 0.2639, 0.9185], ["O", 0.6853, 0.6671, 0.6401], ["O", 0.1039, 0.5986, 0.306], ["O", 0.112, 0.9088, 0.4566], ["O", 0.6341, 0.5823, 0.9784], ["O", 0.7669, 0.3674, 0.4963], ["Si", 0.1963, 0.9122, 0.348], ["Mg", 0.7907, 0.9878, 0.3212], ["O", 0.6557, 0.0232, 0.3842], ["Si", 0.0952, 0.6559, 0.9961], ["O", 0.9869, 0.2414, 0.7017], ["Si", 0.0395, 0.5782, 0.6436], ["O", 0.8964, 0.932, 0.4591], ["O", 0.3502, 0.2011, 0.4637], ["O", 0.7864, 0.3017, 0.8767], ["O", 0.5541, 0.9486, 0.9954], ["Si", 0.8108, 0.9357, 0.777], ["O", 0.0752, 0.2062, 0.2066], ["O", 0.4823, 0.8852, 0.4095], ["O", 0.6426, 0.7666, 0.0993], ["Si", 0.3233, 0.3476, 0.7114], ["Si", 0.4571, 0.1988, 0.5486], ["O", 0.8406, 0.1536, 0.0254], ["O", 0.8812, 0.0996, 0.2335], ["Mg", 0.2427, 0.5847, 0.7671], ["O", 0.2535, 0.0341, 0.349], ["O", 0.9639, 0.9611, 0.0841], ["O", 0.1986, 0.3026, 0.672], ["O", 0.2761, 0.5866, 0.1499], ["Si", 0.6972, 0.7967, 0.5946], ["Si", 0.7585, 0.4207, 0.1514], ["Si", 0.7117, 0.6554, 0.0645], ["Mg", 0.4629, 0.5651, 0.6081], ["Si", 0.0074, 0.5873, 0.4023], ["Si", 0.7978, 0.2831, 0.01], ["O", 0.3981, 0.7058, 0.9834], ["O", 0.5822, 0.866, 0.6137], ["O", 0.3226, 0.3385, 0.8505], ["O", 0.7945, 0.6772, 0.8209], ["Si", 0.5405, 0.9832, 0.334], ["O", 0.5862, 0.3943, 0.8648], ["O", 0.4176, 0.6834, 0.5084], ["Si", 0.1895, 0.2795, 0.1823], ["O", 0.2153, 0.6007, 0.9412], ["O", 0.6744, 0.2918, 0.6822], ["O", 0.7589, 0.4788, 0.7478], ["O", 0.8908, 0.8656, 0.866], ["O", 0.4595, 0.091, 0.31], ["Mg", 0.2334, 0.8172, 0.6909], ["O", 0.3342, 0.4791, 0.6805], ["O", 0.1635, 0.4068, 0.2217], ["O", 0.3415, 0.7195, 0.7651], ["O", 0.108, 0.3109, 0.8729], ["Si", 0.6439, 0.3512, 0.5592], ["O", 0.3619, 0.8827, 0.5886], ["O", 0.7428, 0.976, 0.1147], ["Si", 0.8602, 0.8041, 0.4025], ["O", 0.86, 0.0581, 0.7475], ["O", 0.7417, 0.5561, 0.154], ["O", 0.4245, 0.4942, 0.0028], ["O", 0.0293, 0.0403, 0.6129], ["O", 0.4747, 0.9748, 0.7737], ["O", 0.2122, 0.9248, 0.8026], ["O", 0.2914, 0.2286, 0.2536]]}, "structure_after_r2scan": {"lattice_angstrom": [[11.851, 0.085, 0.066], [0.085, 11.716, 0.012], [0.066, 0.012, 12.012]], "sites_fractional": [["O", 0.287, 0.8145, 0.3809], ["O", 0.1283, 0.6749, 0.6792], ["O", 0.5858, 0.4624, 0.5802], ["O", 0.48, 0.0694, 0.5759], ["Si", 0.4406, 0.7084, 0.8517], ["Si", 0.8619, 0.0401, 0.1054], ["Si", 0.8364, 0.3855, 0.3795], ["Si", 0.1488, 0.5358, 0.1921], ["O", 0.6836, 0.325, 0.0767], ["O", 0.0669, 0.5445, 0.5106], ["O", 0.2539, 0.1348, 0.8821], ["Si", 0.5575, 0.9284, 0.8641], ["O", 0.7927, 0.8609, 0.6715], ["O", 0.0605, 0.4681, 0.7192], ["Si", 0.0832, 0.3315, 0.7382], ["Si", 0.1739, 0.0225, 0.8801], ["Si", 0.7876, 0.6033, 0.7117], ["O", 0.0631, 0.5649, 0.0905], ["O", 0.9061, 0.613, 0.6439], ["Si", 0.4712, 0.9515, 0.6407], ["O", 0.8272, 0.8494, 0.2847], ["Si", 0.9788, 0.1749, 0.2929], ["O", 0.5459, 0.792, 0.8471], ["Si", 0.5394, 0.5022, 0.9182], ["O", 0.1433, 0.9106, 0.2277], ["O", 0.5762, 0.2537, 0.4991], ["Si", 0.3377, 0.1424, 0.3443], ["O", 0.9301, 0.2884, 0.3485], ["O", 0.8739, 0.3745, 0.086], ["O", 0.0162, 0.0982, 0.3975], ["O", 0.1666, 0.9896, 0.0135], ["O", 0.0096, 0.6789, 0.899], ["O", 0.8328, 0.7002, 0.0263], ["Si", 0.9836, 0.1056, 0.7245], ["O", 0.4207, 0.2686, 0.6587], ["O", 0.9523, 0.7143, 0.4218], ["O", 0.2253, 0.2813, 0.0487], ["O", 0.6819, 0.9694, 0.8308], ["O", 0.053, 0.0738, 0.8342], ["Si", 0.0996, 0.9097, 0.0995], ["Si", 0.6256, 0.9029, 0.0993], ["Si", 0.0109, 0.9955, 0.4873], ["O", 0.5613, 0.924, 0.2128], ["Si", 0.332, 0.5887, 0.0243], ["O", 0.9034, 0.5045, 0.3704], ["O", 0.4939, 0.5827, 0.8164], ["O", 0.7448, 0.3799, 0.2815], ["O", 0.7392, 0.7798, 0.4759], ["Si", 0.706, 0.3603, 0.7924], ["O", 0.1168, 0.7782, 0.0578], ["Si", 0.3933, 0.8056, 0.4677], ["Si", 0.883, 0.7355, 0.9061], ["Si", 0.2279, 0.2653, 0.9155], ["O", 0.6838, 0.6669, 0.6488], ["O", 0.1013, 0.5987, 0.302], ["O", 0.1076, 0.9039, 0.4535], ["O", 0.6384, 0.5754, 0.9738], ["O", 0.774, 0.3619, 0.4957], ["Si", 0.199, 0.916, 0.3513], ["Mg", 0.791, 0.0018, 0.3366], ["O", 0.6496, 0.035, 0.3866], ["Si", 0.0981, 0.6577, 0.9975], ["O", 0.9866, 0.2433, 0.7009], ["Si", 0.0396, 0.5809, 0.6382], ["O", 0.8909, 0.9336, 0.4673], ["O", 0.3588, 0.2135, 0.4572], ["O", 0.7922, 0.2996, 0.8794], ["O", 0.5478, 0.9518, 0.9966], ["Si", 0.8045, 0.9399, 0.7805], ["O", 0.0764, 0.1954, 0.2011], ["O", 0.488, 0.8832, 0.4099], ["O", 0.6387, 0.765, 0.0895], ["Si", 0.3232, 0.3484, 0.7108], ["Si", 0.4602, 0.2023, 0.5465], ["O", 0.8506, 0.1513, 0.0259], ["O", 0.8773, 0.1001, 0.2322], ["Mg", 0.2384, 0.5855, 0.7667], ["O", 0.2492, 0.0416, 0.3669], ["O", 0.969, 0.9556, 0.0915], ["O", 0.2001, 0.3, 0.6727], ["O", 0.2741, 0.5797, 0.1468], ["Si", 0.6954, 0.797, 0.6015], ["Si", 0.7557, 0.4164, 0.1534], ["Si", 0.7097, 0.6507, 0.0617], ["Mg", 0.4658, 0.5633, 0.6103], ["Si", 0.0054, 0.5892, 0.3991], ["Si", 0.802, 0.2808, 0.0114], ["O", 0.3958, 0.7032, 0.9826], ["O", 0.5792, 0.8676, 0.6184], ["O", 0.3214, 0.341, 0.8484], ["O", 0.8001, 0.6751, 0.8235], ["Si", 0.5418, 0.9833, 0.3331], ["O", 0.5892, 0.3878, 0.862], ["O", 0.4219, 0.6822, 0.5098], ["Si", 0.187, 0.2749, 0.1774], ["O", 0.2158, 0.5965, 0.9404], ["O", 0.6855, 0.2857, 0.6832], ["O", 0.7654, 0.4756, 0.7494], ["O", 0.8808, 0.8704, 0.873], ["O", 0.4526, 0.085, 0.3027], ["Mg", 0.2318, 0.8166, 0.6888], ["O", 0.333, 0.4811, 0.6788], ["O", 0.1543, 0.4021, 0.2184], ["O", 0.3401, 0.7185, 0.7657], ["O", 0.1062, 0.3144, 0.8708], ["Si", 0.6526, 0.3474, 0.5628], ["O", 0.3607, 0.8832, 0.5881], ["O", 0.7452, 0.9723, 0.0994], ["Si", 0.8533, 0.8077, 0.4058], ["O", 0.8576, 0.0608, 0.7471], ["O", 0.7325, 0.553, 0.1554], ["O", 0.4272, 0.4889, 0.0012], ["O", 0.0291, 0.0399, 0.6121], ["O", 0.4667, 0.9792, 0.7747], ["O", 0.2116, 0.9218, 0.8029], ["O", 0.2892, 0.2275, 0.2504]]}, "run_times": ["r²SCAN and HSE06 on the channel's crystal in our DFT code (8 atoms): 8 s on 16 vCPUs (Intel Xeon).", "melt, quench and vibrations of the glass with PET-MAD, 6 runs (116 atoms): 1,085 to 1,237 s each on 4 vCPUs (Intel Xeon).", "r²SCAN relaxation of the glass in our DFT code, 6 runs (116 atoms): 180 to 485 s each on 16 vCPUs (AMD EPYC, Intel Xeon).", "levels of the glass in our DFT code, once with HSE06 and twice with dielectric-dependent PBE0, 6 runs (116 atoms): 208 to 313 s each on 16 vCPUs (AMD EPYC).", "melt and quench of the insulator on the channel with PET-MAD, 10 runs (290 atoms): 781 to 7,022 s each on 16 vCPUs (AMD EPYC, Intel Xeon).", "r²SCAN relaxation of the stack in our DFT code, 10 runs (386 atoms): 155 to 644 s each on 16 vCPUs (AMD EPYC, Intel Xeon)."]}